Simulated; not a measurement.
{"formula": "YMn2Pd8", "space_group": "C2/m", "property": "altermagnetism and spin splitting", "method": {"name": "r²SCAN", "program": "dft", "known_error": "Its classing of a given order agreed with a second analysis for all 137 antiferromagnets in our tests, so it is as sure as the calculated order and structure."}, "notes": ["In the calculated order, spins are opposed in all of the Mn–Mn pairs at 2.97 Å and in none at 4.04 Å. The real crystal's pattern can be another.", "The remaining notes are on the crystal's structure and ground state.", "r²SCAN can give a metal moments that are too large, or that the real one lacks, and can choose the wrong order."], "structure": {"cell": {"a": 14.207, "b": 4.044, "c": 6.302, "beta": 106.23}, "sites": [["Y", "2a", 0, 0, 0], ["Mn", "4i", 0.2744, 0, 0.3509], ["Pd", "4i", 0.0987, 0, 0.4695], ["Pd", "4i", 0.1842, 0, 0.9187], ["Pd", "4i", 0.3553, 0, 0.7982], ["Pd", "4i", 0.4543, 0, 0.2797]], "relaxed_in": "r²SCAN", "starting_structure": "a calculated one from the Alexandria database"}, "values": {"is_altermagnet": false, "largest_spin_moment_within_a_sphere_μB": 4.16}, "ground_state": {"method": "r²SCAN", "program": "dft", "energy_above_hull_meV_per_atom": 48, "magnetic_order": "antiferromagnetic"}, "notes_on_the_results": {"notes": ["It isn't an altermagnet, since an inversion takes one spin's atoms to the other's, which makes the two spins' bands the same at every k-point. None of the orders that were searched is one."]}}